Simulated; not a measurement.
{"formula": "Na5Tb4Si4O16F", "space_group": "I-4", "property": "vacancy", "of": {"defect": "O vacancy", "site": ["O", "8g", 0.2032, 0.7644, 0.0657], "charge": 0}, "method": {"name": "r²SCAN supercell, relaxed in a fixed cell", "program": "our DFT code", "known_error": "In 25 pure metals the vacancy's energy was 0.3 eV from the measured one on average and up to 1.1 eV off, and O's in twelve oxides 0.8 eV and up to 1.9; no alloy or metallic compound was checked, and of magnetic compounds only two oxides, whose O vacancies were 0.3 and 0.9 eV too high."}, "notes": ["It is in a supercell of 90 atoms that repeats every 11.5 Å.", "The 4f electrons of Tb are held in the core, so a vacancy's electrons or holes can't change their number here. If they do in the real crystal, the vacancy takes less energy.", "In the compound the chemical potential of O is at most its element's, and wherever it is lower, the vacancy costs less by as much.", "Only the neutral defect was calculated, though in a crystal with a gap a charged one may cost less.", "An element's sites are numbered in the order in which the structure lists them.", "The remaining notes are on the crystal's structure and ground state.", "Tb is calculated as trivalent, with its 4f electrons held in the core, so their moment and levels are left out. Its PAW file is pslibrary's, regenerated with an added f projector that was set by agreement with VASP.", "Tb's filled 4f level can really lie above the anions' bands, and narrow the gap greatly.", "The gap in r²SCAN is usually too narrow, unless a real 4f level lies inside it."], "values": {"formation_energy_with_its_atom_put_in_its_element_eV": 6.23, "the_same_with_no_atom_moved_eV": 6.44, "element_as": "O₂ molecules", "change_of_net_moment_without_4f_moments_muB": 0.0}, "structure": {"cell": {"a": 11.59, "c": 5.411}, "sites": [["Na", "2a", 0, 0, 0], ["Na", "8g", 0.0891, 0.3945, 0.4889], ["Tb", "8g", 0.1157, 0.8177, 0.4761], ["Si", "8g", 0.1036, 0.2471, 0.9891], ["O", "8g", 0.0339, 0.208, 0.7416], ["O", "8g", 0.0486, 0.1853, 0.2313], ["O", "8g", 0.1092, 0.3869, 0.0191], ["O", "8g", 0.2032, 0.7644, 0.0657], ["F", "2b", 0, 0, 0.5]], "relaxed_in": "r²SCAN", "starting_structure": "a calculated one from the Materials Project"}, "ground_state": {"method": "r²SCAN", "program": "our DFT code", "energy_above_hull_meV_per_atom": 0, "magnetic_order_without_4f_moments": "none"}, "notes_on_the_results": {"notes": ["Of the sites that DFT relaxed, the cheapest is O4.", "Relaxing moves the nearest atom, Si, by 0.17 Å inwards.", "The crystal's gap in r²SCAN is 5.62 eV, and the vacancy leaves 2.0 electrons in it, about 2.3 eV above the valence band.", "A learned potential (PET-OMat) gave DFT its first guesses, and found no other low minimum by pushing the atoms around this vacancy. Also relaxed: O3, 0.01 eV higher (its largest move is Na's 0.16 Å and its highest filled level lies about 2.1 eV above the valence band); O2, 0.05 eV higher (its largest move is Si's 0.21 Å and its highest filled level lies about 2.0 eV above the valence band); O1, 0.08 eV higher (its largest move is Si's 0.24 Å and its highest filled level lies about 2.0 eV above the valence band)."]}, "run_times": {"this_property": ["The learned potential PET-OMat, relaxations of a supercell with a vacancy (89 atoms, 4 defect positions): 71 s on 16 vCPUs (Intel Xeon).", "Our DFT code, r²SCAN relaxation in a fixed cell, 5 runs (2×2×2 k-mesh): from 26 s (90 atoms, 6 steps) to 80 s (89 atoms, 5 steps) on 16 vCPUs, summing to 4.1 min.", "Our DFT code, r²SCAN single point, 16 runs (89 atoms): from 17 s (2×2×2 k-mesh) to 78 s (2×2×2 k-mesh, spin-polarised) on 16 vCPUs, summing to 9.3 min.", "Our DFT code, r²SCAN single point, 2 runs (30 atoms): 18 s (24 k-points) and 25 s (48 k-points) on 4 vCPUs (Intel Xeon).", "Together these used 4.0 vCPU-hours.", "Its runs, timed or not, include those on the perfect crystal, but not any shared ones behind its element's energy."]}}